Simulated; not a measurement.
{"formula": "LaPtAgAl2", "space_group": "P4/nmm", "property": "electric field gradients and quadrupole couplings", "method": {"name": "r²SCAN", "program": "dft", "known_error": "These runs use's own PAW data, which differ from the ground state's."}, "notes": ["The gradients are for atoms at rest. Vzz is the tensor's principal value of largest size. A coupling is the size of eQVzz/h, for the isotope's tabulated quadrupole moment Q (Stone, IAEA, INDC(NDS)-0833, 2021). A site's number counts its element's sites in the structure's order.", "Spin–orbit coupling is left out, which can move the gradients at and beside Pt. In our tests it moved some heavy elements' by next to nothing, and Bi's in Bi₂Se₃ by over half.", "At La, Ag, Al1 and Al2, a coarser mesh of k-points may change the gradient by up to a quarter, or by 0.04 × 10²¹ V/m² where it is small.", "We haven't compared a gradient at Pt with measurement, so the known error doesn't cover it."], "caution": "Some of these results are doubtful; see the notes after them.", "values": {"sites": {"La": {"Vzz_1e21_V_per_m2": 9.67, "asymmetry": 0.0, "isotope": "139La", "quadrupole_coupling_size_MHz": 48.2, "highest_NQR_line_MHz": 10.3}, "Pt": {"Vzz_1e21_V_per_m2": 3.77, "asymmetry": 0.0, "Vzz_axis": "along c (towards a neighbouring Al)"}, "Ag": {"Vzz_1e21_V_per_m2": -1.75, "asymmetry": 0.0}, "Al1": {"Vzz_1e21_V_per_m2": -0.15, "asymmetry": 0.0, "isotope": "27Al", "quadrupole_coupling_size_MHz": 0.515, "highest_NQR_line_MHz": 0.155}, "Al2": {"Vzz_1e21_V_per_m2": -0.95, "asymmetry": 0.0, "isotope": "27Al", "quadrupole_coupling_size_MHz": 3.37, "highest_NQR_line_MHz": 1.01}}}, "structure": {"origin_choice": 2, "cell": {"a": 4.391, "c": 10.593}, "sites": [["La", "2c", 0.25, 0.25, 0.2602], ["Pt", "2c", 0.25, 0.25, 0.6248], ["Ag", "2a", 0.75, 0.25, 0], ["Al", "2b", 0.75, 0.25, 0.5], ["Al", "2c", 0.25, 0.25, 0.8585]], "relaxed_in": "r²SCAN", "starting_structure": "a guess, made by putting other elements into another crystal's structure, and relaxing or resizing it with learned potentials"}, "ground_state": {"method": "r²SCAN", "program": "dft", "energy_above_hull_meV_per_atom": 3, "magnetic_order": "none"}, "notes_on_the_results": {"notes": ["At Pt, a coarser mesh of k-points changes the gradient by 6%.", "By Löwdin's projections in the DFT code, Pt's d orbitals hold 9.02 electrons, and dxy + dx²−y² − (dxz + dyz)/2 − dz² is −0.01, with z along the axis of Vzz. These counts move charge from anions to cations, so they compare only between sites with like neighbours, and to about 0.03 electron. A positive imbalance makes Vzz more positive, but uneven p orbitals, which aren't counted, often outweigh it.", "The gradient at Pt is what is left of large parts that cancel."]}, "run_times": {"this_property": ["r²SCAN single point with electric field gradients (10 atoms, 1,960 k-points): 72 s on 4 vCPUs (Intel Xeon).", "r²SCAN single point with electric field gradients on a coarser k-mesh as a check (10 atoms, 968 k-points): 22 s on 4 vCPUs (Intel Xeon).", "r²SCAN single point (10 atoms, 432 k-points): 21 s on 4 vCPUs (AMD EPYC).", "Together these used 7.7 vCPU-minutes."]}}